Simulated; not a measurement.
{"series": "on several surfaces: Ta(NtBu)(NMe₂)₃ binds at X–H and loses NMe₂ as HNMe₂", "what_changes": "the surface", "about": "These values are gathered from the members' own records, and the series may have further members that aren't given here. A pair of members is compared in the methods that have both. The methods disagree on it if two put it in opposite orders, each by more than any stated margin, and it's otherwise too close to tell if one is within that margin. Signs are counted likewise. A percentage is null where the mean size is within the margin. Agreement between methods doesn't show that they're right.", "quantities": [{"quantity": "the barrier from the lowest earlier minimum on the surface to the saddle, in eV", "methods_and_checks": [{"for": ["Si(100)-(2×1), with one H on each dimer atom"], "about": "Plane-wave PAW DFT on slabs in VASP 6.6.1, with no zero-point terms. A learned potential proposed the structures, r²SCAN+rVV10 converged them, and any other method is a single point on those. This sort of step hasn't been checked against measurements. Where 17 of our saddles' energies from the gas were set against experiments, mostly for small molecules on silicon and metals, r²SCAN+rVV10 was off by 0.38 eV on average (70% of their mean size), and too low in 16. On the same structures the error was 0.30 eV (55%) in rev-vdW-DF2, 0.28 eV (51%) in RPBE. These checks, and any counts of repeated searches, are from calculations in our DFT code, another code. On our DFT code's structures for 81 cases, VASP's barriers and energies differed from that code's by a mean 0.016 eV in r²SCAN+rVV10 (1.4% of their mean size), by 0.009 eV or less in HSE06-D3(BJ) and RPBE (under 1%), and by 0.031 eV in rev-vdW-DF2 (3%). In the 38 quickest of 64 cases that were repeated whole, r²SCAN+rVV10's values differed by a median 0.013 eV (1%). But three of those searches ended with another path or site, and had values up to fourfold, or 1.5 eV, apart. RPBE has no dispersion term, so can put a state that dispersion binds, as it does a large adsorbed molecule, far too high. The methods' agreement is therefore also counted without it."}, {"for": ["hydroxylated α-Al₂O₃(0001), with 15.3 bridging OH per nm²"], "about": "Plane-wave PAW DFT on slabs in VASP 6.6.1, with no zero-point terms. A learned potential proposed the structures, r²SCAN+rVV10 converged them, and any other method is a single point on those. This sort of step missed our check against measurements. Against 4 measured apparent activation energies, of silanes with silica's OH and of water with Al–CH₃, with zero-point terms added, r²SCAN+rVV10 was off by 0.27 eV on average (31% of their mean size), and too low in 2. On the same structures the error was 0.26 eV (30%) in HSE06-D3(BJ), 0.28 eV (33%) in rev-vdW-DF2, 0.48 eV (56%) in RPBE. Of 5 differences over 0.3 eV between those cases, r²SCAN+rVV10 had the right sign in 3, and was off by 0.45 eV (55%) on average. One reference was measured in supercritical CO₂, and one is our slope through two measured rates. No barrier of a metal precursor, or on a nitride, was checked. As a rough test of energies, one molecule's ligand exchanges in r²SCAN+rVV10 released this share of a whole cycle's measured heat, which includes the film's condensation: 72% for Al₂O₃. These checks, and any counts of repeated searches, are from calculations in our DFT code, another code. On our DFT code's structures for 81 cases, VASP's barriers and energies differed from that code's by a mean 0.016 eV in r²SCAN+rVV10 (1.4% of their mean size), by 0.009 eV or less in HSE06-D3(BJ) and RPBE (under 1%), and by 0.031 eV in rev-vdW-DF2 (3%). In the 38 quickest of 64 cases that were repeated whole, r²SCAN+rVV10's values differed by a median 0.013 eV (1%). But three of those searches ended with another path or site, and had values up to fourfold, or 1.5 eV, apart. RPBE has no dispersion term, so can put a state that dispersion binds, as it does a large adsorbed molecule, far too high. The methods' agreement is therefore also counted without it."}, {"for": ["α-cristobalite SiO₂(101) with 4.9 single silanols per nm²", "β-Si₃N₄(0001) with 6.0 NH₂ and 6.0 NH per nm²"], "about": "Plane-wave PAW DFT on slabs in VASP 6.6.1, with no zero-point terms. A learned potential proposed the structures, r²SCAN+rVV10 converged them, and any other method is a single point on those. This sort of step missed our check against measurements. Against 4 measured apparent activation energies, of silanes with silica's OH and of water with Al–CH₃, with zero-point terms added, r²SCAN+rVV10 was off by 0.27 eV on average (31% of their mean size), and too low in 2. On the same structures the error was 0.26 eV (30%) in HSE06-D3(BJ), 0.28 eV (33%) in rev-vdW-DF2, 0.48 eV (56%) in RPBE. Of 5 differences over 0.3 eV between those cases, r²SCAN+rVV10 had the right sign in 3, and was off by 0.45 eV (55%) on average. One reference was measured in supercritical CO₂, and one is our slope through two measured rates. No barrier of a metal precursor, or on a nitride, was checked. As a rough test of energies, one molecule's ligand exchanges in r²SCAN+rVV10 released this share of a whole cycle's measured heat, which includes the film's condensation: 72% for Al₂O₃. These checks, and any counts of repeated searches, are from calculations in our DFT code, another code. On our DFT code's structures for 81 cases, VASP's barriers and energies differed from that code's by a mean 0.016 eV in r²SCAN+rVV10 (1.4% of their mean size), by 0.009 eV or less in HSE06-D3(BJ) and RPBE (under 1%), and by 0.031 eV in rev-vdW-DF2 (3%). In the 38 quickest of 64 cases that were repeated whole, r²SCAN+rVV10's values differed by a median 0.013 eV (1%). But three of those searches ended with another path or site, and had values up to fourfold, or 1.5 eV, apart. RPBE has no dispersion term, so can put a state that dispersion binds, as it does a large adsorbed molecule, far too high. The methods' agreement is therefore also counted without it. A value “on a cluster” is a hybrid's on the slab, corrected to the named method on a cluster that is cut from it, and so isn't independent of that hybrid's."}], "members": [{"member": "Si(100)-(2×1), with one H on each dimer atom", "note": "Its value was withheld."}, {"member": "hydroxylated α-Al₂O₃(0001), with 15.3 bridging OH per nm²", "note": "Its own record lists a doubt.", "r²SCAN+rVV10": 0.78, "HSE06-D3(BJ)": 0.8, "rev-vdW-DF2": 0.69, "RPBE": 0.78}, {"member": "α-cristobalite SiO₂(101) with 4.9 single silanols per nm²", "note": "Its own record lists a doubt.", "r²SCAN+rVV10": 0.09, "HSE06-D3(BJ)": 0.13, "rev-vdW-DF2": 0.11, "RPBE": 0.23, "ωB97M-V on a cluster": 0.16}, {"member": "β-Si₃N₄(0001) with 6.0 NH₂ and 6.0 NH per nm²", "r²SCAN+rVV10": 0.71, "HSE06-D3(BJ)": 0.77, "rev-vdW-DF2": 0.79, "RPBE": 1.78, "ωB97M-V on a cluster": 0.78}], "agreement": {"margin": 0.03, "all methods but RPBE and ωB97M-V on a cluster": {"on_each_member's_sign": {"agree": 3, "disagree": 0}, "on_each_pair's_order": {"agree": 2, "disagree": 1}}, "all methods": {"on_each_member's_sign": {"agree": 3, "disagree": 0}, "on_each_pair's_order": {"agree": 2, "disagree": 1}}, "HSE06-D3(BJ) against r²SCAN+rVV10": {"on_each_member's_sign": {"agree": 3, "disagree": 0}, "on_each_pair's_order": {"agree": 2, "disagree": 0, "too_close_to_tell": 1}, "mean_difference": 0.04, "mean_absolute_difference_as_percent_of_the_mean_size": 7.6, "mean_absolute_difference_in_changes_between_members_as_percent_of_their_mean_size": 5.8}, "rev-vdW-DF2 against r²SCAN+rVV10": {"on_each_member's_sign": {"agree": 3, "disagree": 0}, "on_each_pair's_order": {"agree": 2, "disagree": 1}, "mean_difference": 0.00333, "mean_absolute_difference_as_percent_of_the_mean_size": 12.0, "mean_absolute_difference_in_changes_between_members_as_percent_of_their_mean_size": 24.6}, "RPBE against r²SCAN+rVV10": {"on_each_member's_sign": {"agree": 3, "disagree": 0}, "on_each_pair's_order": {"agree": 2, "disagree": 1}, "mean_difference": 0.403, "mean_absolute_difference_as_percent_of_the_mean_size": 76.6, "mean_absolute_difference_in_changes_between_members_as_percent_of_their_mean_size": 155.1}, "ωB97M-V on a cluster against r²SCAN+rVV10": {"on_each_member's_sign": {"agree": 2, "disagree": 0}, "on_each_pair's_order": {"agree": 1, "disagree": 0}, "mean_difference": 0.07, "mean_absolute_difference_as_percent_of_the_mean_size": 17.5, "mean_absolute_difference_in_changes_between_members_as_percent_of_their_mean_size": 0.0}}}, {"quantity": "the largest rise on the whole way from the reactants to the products, any desorption included, in eV", "methods_and_checks": [{"for": ["Si(100)-(2×1), with one H on each dimer atom"], "about": "Plane-wave PAW DFT on slabs in VASP 6.6.1, with no zero-point terms. A learned potential proposed the structures, r²SCAN+rVV10 converged them, and any other method is a single point on those. This sort of step hasn't been checked against measurements. Where 17 of our saddles' energies from the gas were set against experiments, mostly for small molecules on silicon and metals, r²SCAN+rVV10 was off by 0.38 eV on average (70% of their mean size), and too low in 16. On the same structures the error was 0.30 eV (55%) in rev-vdW-DF2, 0.28 eV (51%) in RPBE. These checks, and any counts of repeated searches, are from calculations in our DFT code, another code. On our DFT code's structures for 81 cases, VASP's barriers and energies differed from that code's by a mean 0.016 eV in r²SCAN+rVV10 (1.4% of their mean size), by 0.009 eV or less in HSE06-D3(BJ) and RPBE (under 1%), and by 0.031 eV in rev-vdW-DF2 (3%). In the 38 quickest of 64 cases that were repeated whole, r²SCAN+rVV10's values differed by a median 0.013 eV (1%). But three of those searches ended with another path or site, and had values up to fourfold, or 1.5 eV, apart. RPBE has no dispersion term, so can put a state that dispersion binds, as it does a large adsorbed molecule, far too high. The methods' agreement is therefore also counted without it."}, {"for": ["hydroxylated α-Al₂O₃(0001), with 15.3 bridging OH per nm²"], "about": "Plane-wave PAW DFT on slabs in VASP 6.6.1, with no zero-point terms. A learned potential proposed the structures, r²SCAN+rVV10 converged them, and any other method is a single point on those. This sort of step missed our check against measurements. Against 4 measured apparent activation energies, of silanes with silica's OH and of water with Al–CH₃, with zero-point terms added, r²SCAN+rVV10 was off by 0.27 eV on average (31% of their mean size), and too low in 2. On the same structures the error was 0.26 eV (30%) in HSE06-D3(BJ), 0.28 eV (33%) in rev-vdW-DF2, 0.48 eV (56%) in RPBE. Of 5 differences over 0.3 eV between those cases, r²SCAN+rVV10 had the right sign in 3, and was off by 0.45 eV (55%) on average. One reference was measured in supercritical CO₂, and one is our slope through two measured rates. No barrier of a metal precursor, or on a nitride, was checked. As a rough test of energies, one molecule's ligand exchanges in r²SCAN+rVV10 released this share of a whole cycle's measured heat, which includes the film's condensation: 72% for Al₂O₃. These checks, and any counts of repeated searches, are from calculations in our DFT code, another code. On our DFT code's structures for 81 cases, VASP's barriers and energies differed from that code's by a mean 0.016 eV in r²SCAN+rVV10 (1.4% of their mean size), by 0.009 eV or less in HSE06-D3(BJ) and RPBE (under 1%), and by 0.031 eV in rev-vdW-DF2 (3%). In the 38 quickest of 64 cases that were repeated whole, r²SCAN+rVV10's values differed by a median 0.013 eV (1%). But three of those searches ended with another path or site, and had values up to fourfold, or 1.5 eV, apart. RPBE has no dispersion term, so can put a state that dispersion binds, as it does a large adsorbed molecule, far too high. The methods' agreement is therefore also counted without it."}, {"for": ["α-cristobalite SiO₂(101) with 4.9 single silanols per nm²", "β-Si₃N₄(0001) with 6.0 NH₂ and 6.0 NH per nm²"], "about": "Plane-wave PAW DFT on slabs in VASP 6.6.1, with no zero-point terms. A learned potential proposed the structures, r²SCAN+rVV10 converged them, and any other method is a single point on those. This sort of step missed our check against measurements. Against 4 measured apparent activation energies, of silanes with silica's OH and of water with Al–CH₃, with zero-point terms added, r²SCAN+rVV10 was off by 0.27 eV on average (31% of their mean size), and too low in 2. On the same structures the error was 0.26 eV (30%) in HSE06-D3(BJ), 0.28 eV (33%) in rev-vdW-DF2, 0.48 eV (56%) in RPBE. Of 5 differences over 0.3 eV between those cases, r²SCAN+rVV10 had the right sign in 3, and was off by 0.45 eV (55%) on average. One reference was measured in supercritical CO₂, and one is our slope through two measured rates. No barrier of a metal precursor, or on a nitride, was checked. As a rough test of energies, one molecule's ligand exchanges in r²SCAN+rVV10 released this share of a whole cycle's measured heat, which includes the film's condensation: 72% for Al₂O₃. These checks, and any counts of repeated searches, are from calculations in our DFT code, another code. On our DFT code's structures for 81 cases, VASP's barriers and energies differed from that code's by a mean 0.016 eV in r²SCAN+rVV10 (1.4% of their mean size), by 0.009 eV or less in HSE06-D3(BJ) and RPBE (under 1%), and by 0.031 eV in rev-vdW-DF2 (3%). In the 38 quickest of 64 cases that were repeated whole, r²SCAN+rVV10's values differed by a median 0.013 eV (1%). But three of those searches ended with another path or site, and had values up to fourfold, or 1.5 eV, apart. RPBE has no dispersion term, so can put a state that dispersion binds, as it does a large adsorbed molecule, far too high. The methods' agreement is therefore also counted without it. A value “on a cluster” is a hybrid's on the slab, corrected to the named method on a cluster that is cut from it, and so isn't independent of that hybrid's."}], "members": [{"member": "Si(100)-(2×1), with one H on each dimer atom", "note": "Its value was withheld."}, {"member": "hydroxylated α-Al₂O₃(0001), with 15.3 bridging OH per nm²", "note": "Its own record lists a doubt.", "r²SCAN+rVV10": 0.78, "HSE06-D3(BJ)": 0.8, "rev-vdW-DF2": 0.69, "RPBE": 1.98}, {"member": "α-cristobalite SiO₂(101) with 4.9 single silanols per nm²", "note": "Its own record lists a doubt.", "r²SCAN+rVV10": 1.0, "HSE06-D3(BJ)": 0.86, "rev-vdW-DF2": 0.88, "RPBE": 0.46, "ωB97M-V on a cluster": 0.96}, {"member": "β-Si₃N₄(0001) with 6.0 NH₂ and 6.0 NH per nm²", "r²SCAN+rVV10": 0.71, "HSE06-D3(BJ)": 0.77, "rev-vdW-DF2": 0.79, "RPBE": 2.32, "ωB97M-V on a cluster": 0.78}], "agreement": {"margin": 0.03, "all methods but RPBE and ωB97M-V on a cluster": {"on_each_member's_sign": {"agree": 3, "disagree": 0}, "on_each_pair's_order": {"agree": 2, "disagree": 1}}, "all methods": {"on_each_member's_sign": {"agree": 3, "disagree": 0}, "on_each_pair's_order": {"agree": 0, "disagree": 3}}, "HSE06-D3(BJ) against r²SCAN+rVV10": {"on_each_member's_sign": {"agree": 3, "disagree": 0}, "on_each_pair's_order": {"agree": 2, "disagree": 0, "too_close_to_tell": 1}, "mean_difference": -0.02, "mean_absolute_difference_as_percent_of_the_mean_size": 8.8, "mean_absolute_difference_in_changes_between_members_as_percent_of_their_mean_size": 69.0}, "rev-vdW-DF2 against r²SCAN+rVV10": {"on_each_member's_sign": {"agree": 3, "disagree": 0}, "on_each_pair's_order": {"agree": 2, "disagree": 1}, "mean_difference": -0.0433, "mean_absolute_difference_as_percent_of_the_mean_size": 11.6, "mean_absolute_difference_in_changes_between_members_as_percent_of_their_mean_size": 69.0}, "RPBE against r²SCAN+rVV10": {"on_each_member's_sign": {"agree": 3, "disagree": 0}, "on_each_pair's_order": {"agree": 0, "disagree": 3}, "mean_difference": 0.757, "mean_absolute_difference_as_percent_of_the_mean_size": 134.5, "mean_absolute_difference_in_changes_between_members_as_percent_of_their_mean_size": 741.4}, "ωB97M-V on a cluster against r²SCAN+rVV10": {"on_each_member's_sign": {"agree": 2, "disagree": 0}, "on_each_pair's_order": {"agree": 1, "disagree": 0}, "mean_difference": 0.015, "mean_absolute_difference_as_percent_of_the_mean_size": 6.4, "mean_absolute_difference_in_changes_between_members_as_percent_of_their_mean_size": 37.9}}}, {"quantity": "the saddle's energy from the gas, in eV", "methods_and_checks": [{"for": ["Si(100)-(2×1), with one H on each dimer atom"], "about": "Plane-wave PAW DFT on slabs in VASP 6.6.1, with no zero-point terms. A learned potential proposed the structures, r²SCAN+rVV10 converged them, and any other method is a single point on those. This sort of step hasn't been checked against measurements. Where 17 of our saddles' energies from the gas were set against experiments, mostly for small molecules on silicon and metals, r²SCAN+rVV10 was off by 0.38 eV on average (70% of their mean size), and too low in 16. On the same structures the error was 0.30 eV (55%) in rev-vdW-DF2, 0.28 eV (51%) in RPBE. These checks, and any counts of repeated searches, are from calculations in our DFT code, another code. On our DFT code's structures for 81 cases, VASP's barriers and energies differed from that code's by a mean 0.016 eV in r²SCAN+rVV10 (1.4% of their mean size), by 0.009 eV or less in HSE06-D3(BJ) and RPBE (under 1%), and by 0.031 eV in rev-vdW-DF2 (3%). In the 38 quickest of 64 cases that were repeated whole, r²SCAN+rVV10's values differed by a median 0.013 eV (1%). But three of those searches ended with another path or site, and had values up to fourfold, or 1.5 eV, apart. RPBE has no dispersion term, so can put a state that dispersion binds, as it does a large adsorbed molecule, far too high. The methods' agreement is therefore also counted without it."}, {"for": ["hydroxylated α-Al₂O₃(0001), with 15.3 bridging OH per nm²"], "about": "Plane-wave PAW DFT on slabs in VASP 6.6.1, with no zero-point terms. A learned potential proposed the structures, r²SCAN+rVV10 converged them, and any other method is a single point on those. This sort of step missed our check against measurements. Against 4 measured apparent activation energies, of silanes with silica's OH and of water with Al–CH₃, with zero-point terms added, r²SCAN+rVV10 was off by 0.27 eV on average (31% of their mean size), and too low in 2. On the same structures the error was 0.26 eV (30%) in HSE06-D3(BJ), 0.28 eV (33%) in rev-vdW-DF2, 0.48 eV (56%) in RPBE. Of 5 differences over 0.3 eV between those cases, r²SCAN+rVV10 had the right sign in 3, and was off by 0.45 eV (55%) on average. One reference was measured in supercritical CO₂, and one is our slope through two measured rates. No barrier of a metal precursor, or on a nitride, was checked. As a rough test of energies, one molecule's ligand exchanges in r²SCAN+rVV10 released this share of a whole cycle's measured heat, which includes the film's condensation: 72% for Al₂O₃. These checks, and any counts of repeated searches, are from calculations in our DFT code, another code. On our DFT code's structures for 81 cases, VASP's barriers and energies differed from that code's by a mean 0.016 eV in r²SCAN+rVV10 (1.4% of their mean size), by 0.009 eV or less in HSE06-D3(BJ) and RPBE (under 1%), and by 0.031 eV in rev-vdW-DF2 (3%). In the 38 quickest of 64 cases that were repeated whole, r²SCAN+rVV10's values differed by a median 0.013 eV (1%). But three of those searches ended with another path or site, and had values up to fourfold, or 1.5 eV, apart. RPBE has no dispersion term, so can put a state that dispersion binds, as it does a large adsorbed molecule, far too high. The methods' agreement is therefore also counted without it."}, {"for": ["α-cristobalite SiO₂(101) with 4.9 single silanols per nm²", "β-Si₃N₄(0001) with 6.0 NH₂ and 6.0 NH per nm²"], "about": "Plane-wave PAW DFT on slabs in VASP 6.6.1, with no zero-point terms. A learned potential proposed the structures, r²SCAN+rVV10 converged them, and any other method is a single point on those. This sort of step missed our check against measurements. Against 4 measured apparent activation energies, of silanes with silica's OH and of water with Al–CH₃, with zero-point terms added, r²SCAN+rVV10 was off by 0.27 eV on average (31% of their mean size), and too low in 2. On the same structures the error was 0.26 eV (30%) in HSE06-D3(BJ), 0.28 eV (33%) in rev-vdW-DF2, 0.48 eV (56%) in RPBE. Of 5 differences over 0.3 eV between those cases, r²SCAN+rVV10 had the right sign in 3, and was off by 0.45 eV (55%) on average. One reference was measured in supercritical CO₂, and one is our slope through two measured rates. No barrier of a metal precursor, or on a nitride, was checked. As a rough test of energies, one molecule's ligand exchanges in r²SCAN+rVV10 released this share of a whole cycle's measured heat, which includes the film's condensation: 72% for Al₂O₃. These checks, and any counts of repeated searches, are from calculations in our DFT code, another code. On our DFT code's structures for 81 cases, VASP's barriers and energies differed from that code's by a mean 0.016 eV in r²SCAN+rVV10 (1.4% of their mean size), by 0.009 eV or less in HSE06-D3(BJ) and RPBE (under 1%), and by 0.031 eV in rev-vdW-DF2 (3%). In the 38 quickest of 64 cases that were repeated whole, r²SCAN+rVV10's values differed by a median 0.013 eV (1%). But three of those searches ended with another path or site, and had values up to fourfold, or 1.5 eV, apart. RPBE has no dispersion term, so can put a state that dispersion binds, as it does a large adsorbed molecule, far too high. The methods' agreement is therefore also counted without it. A value “on a cluster” is a hybrid's on the slab, corrected to the named method on a cluster that is cut from it, and so isn't independent of that hybrid's."}], "members": [{"member": "Si(100)-(2×1), with one H on each dimer atom", "note": "Its value was withheld."}, {"member": "hydroxylated α-Al₂O₃(0001), with 15.3 bridging OH per nm²", "note": "Its own record lists a doubt.", "r²SCAN+rVV10": -0.34, "HSE06-D3(BJ)": -0.43, "rev-vdW-DF2": -0.24, "RPBE": 1.98}, {"member": "α-cristobalite SiO₂(101) with 4.9 single silanols per nm²", "note": "Its own record lists a doubt.", "r²SCAN+rVV10": -1.1, "HSE06-D3(BJ)": -1.11, "rev-vdW-DF2": -0.98, "RPBE": 0.46, "ωB97M-V on a cluster": -1.02}, {"member": "β-Si₃N₄(0001) with 6.0 NH₂ and 6.0 NH per nm²", "r²SCAN+rVV10": -0.21, "HSE06-D3(BJ)": -0.21, "rev-vdW-DF2": 0.01, "RPBE": 2.32, "ωB97M-V on a cluster": -0.18}], "agreement": {"margin": 0.03, "all methods but RPBE and ωB97M-V on a cluster": {"on_each_member's_sign": {"agree": 2, "disagree": 0, "too_close_to_tell": 1}, "on_each_pair's_order": {"agree": 3, "disagree": 0}}, "all methods": {"on_each_member's_sign": {"agree": 0, "disagree": 3}, "on_each_pair's_order": {"agree": 3, "disagree": 0}}, "HSE06-D3(BJ) against r²SCAN+rVV10": {"on_each_member's_sign": {"agree": 3, "disagree": 0}, "on_each_pair's_order": {"agree": 3, "disagree": 0}, "mean_difference": -0.0333, "mean_absolute_difference_as_percent_of_the_mean_size": 6.1, "mean_absolute_difference_in_changes_between_members_as_percent_of_their_mean_size": 10.1}, "rev-vdW-DF2 against r²SCAN+rVV10": {"on_each_member's_sign": {"agree": 2, "disagree": 0, "too_close_to_tell": 1}, "on_each_pair's_order": {"agree": 3, "disagree": 0}, "mean_difference": 0.147, "mean_absolute_difference_as_percent_of_the_mean_size": 26.7, "mean_absolute_difference_in_changes_between_members_as_percent_of_their_mean_size": 13.5}, "RPBE against r²SCAN+rVV10": {"on_each_member's_sign": {"agree": 0, "disagree": 3}, "on_each_pair's_order": {"agree": 3, "disagree": 0}, "mean_difference": 2.14, "mean_absolute_difference_as_percent_of_the_mean_size": 388.5, "mean_absolute_difference_in_changes_between_members_as_percent_of_their_mean_size": 109.0}, "ωB97M-V on a cluster against r²SCAN+rVV10": {"on_each_member's_sign": {"agree": 2, "disagree": 0}, "on_each_pair's_order": {"agree": 1, "disagree": 0}, "mean_difference": 0.055, "mean_absolute_difference_as_percent_of_the_mean_size": 8.4, "mean_absolute_difference_in_changes_between_members_as_percent_of_their_mean_size": 5.6}}}, {"quantity": "the adsorption energy, in eV", "methods_and_checks": [{"for": ["Si(100)-(2×1), with one H on each dimer atom"], "about": "Plane-wave PAW DFT on slabs in VASP 6.6.1, with no zero-point terms. A learned potential proposed the structures, r²SCAN+rVV10 converged them, and any other method is a single point on those. This sort of step hasn't been checked against measurements. Where 17 of our saddles' energies from the gas were set against experiments, mostly for small molecules on silicon and metals, r²SCAN+rVV10 was off by 0.38 eV on average (70% of their mean size), and too low in 16. On the same structures the error was 0.30 eV (55%) in rev-vdW-DF2, 0.28 eV (51%) in RPBE. These checks, and any counts of repeated searches, are from calculations in our DFT code, another code. On our DFT code's structures for 81 cases, VASP's barriers and energies differed from that code's by a mean 0.016 eV in r²SCAN+rVV10 (1.4% of their mean size), by 0.009 eV or less in HSE06-D3(BJ) and RPBE (under 1%), and by 0.031 eV in rev-vdW-DF2 (3%). In the 38 quickest of 64 cases that were repeated whole, r²SCAN+rVV10's values differed by a median 0.013 eV (1%). But three of those searches ended with another path or site, and had values up to fourfold, or 1.5 eV, apart. RPBE has no dispersion term, so can put a state that dispersion binds, as it does a large adsorbed molecule, far too high. The methods' agreement is therefore also counted without it."}, {"for": ["hydroxylated α-Al₂O₃(0001), with 15.3 bridging OH per nm²"], "about": "Plane-wave PAW DFT on slabs in VASP 6.6.1, with no zero-point terms. A learned potential proposed the structures, r²SCAN+rVV10 converged them, and any other method is a single point on those. This sort of step missed our check against measurements. Against 4 measured apparent activation energies, of silanes with silica's OH and of water with Al–CH₃, with zero-point terms added, r²SCAN+rVV10 was off by 0.27 eV on average (31% of their mean size), and too low in 2. On the same structures the error was 0.26 eV (30%) in HSE06-D3(BJ), 0.28 eV (33%) in rev-vdW-DF2, 0.48 eV (56%) in RPBE. Of 5 differences over 0.3 eV between those cases, r²SCAN+rVV10 had the right sign in 3, and was off by 0.45 eV (55%) on average. One reference was measured in supercritical CO₂, and one is our slope through two measured rates. No barrier of a metal precursor, or on a nitride, was checked. As a rough test of energies, one molecule's ligand exchanges in r²SCAN+rVV10 released this share of a whole cycle's measured heat, which includes the film's condensation: 72% for Al₂O₃. These checks, and any counts of repeated searches, are from calculations in our DFT code, another code. On our DFT code's structures for 81 cases, VASP's barriers and energies differed from that code's by a mean 0.016 eV in r²SCAN+rVV10 (1.4% of their mean size), by 0.009 eV or less in HSE06-D3(BJ) and RPBE (under 1%), and by 0.031 eV in rev-vdW-DF2 (3%). In the 38 quickest of 64 cases that were repeated whole, r²SCAN+rVV10's values differed by a median 0.013 eV (1%). But three of those searches ended with another path or site, and had values up to fourfold, or 1.5 eV, apart. RPBE has no dispersion term, so can put a state that dispersion binds, as it does a large adsorbed molecule, far too high. The methods' agreement is therefore also counted without it."}, {"for": ["α-cristobalite SiO₂(101) with 4.9 single silanols per nm²", "β-Si₃N₄(0001) with 6.0 NH₂ and 6.0 NH per nm²"], "about": "Plane-wave PAW DFT on slabs in VASP 6.6.1, with no zero-point terms. A learned potential proposed the structures, r²SCAN+rVV10 converged them, and any other method is a single point on those. This sort of step missed our check against measurements. Against 4 measured apparent activation energies, of silanes with silica's OH and of water with Al–CH₃, with zero-point terms added, r²SCAN+rVV10 was off by 0.27 eV on average (31% of their mean size), and too low in 2. On the same structures the error was 0.26 eV (30%) in HSE06-D3(BJ), 0.28 eV (33%) in rev-vdW-DF2, 0.48 eV (56%) in RPBE. Of 5 differences over 0.3 eV between those cases, r²SCAN+rVV10 had the right sign in 3, and was off by 0.45 eV (55%) on average. One reference was measured in supercritical CO₂, and one is our slope through two measured rates. No barrier of a metal precursor, or on a nitride, was checked. As a rough test of energies, one molecule's ligand exchanges in r²SCAN+rVV10 released this share of a whole cycle's measured heat, which includes the film's condensation: 72% for Al₂O₃. These checks, and any counts of repeated searches, are from calculations in our DFT code, another code. On our DFT code's structures for 81 cases, VASP's barriers and energies differed from that code's by a mean 0.016 eV in r²SCAN+rVV10 (1.4% of their mean size), by 0.009 eV or less in HSE06-D3(BJ) and RPBE (under 1%), and by 0.031 eV in rev-vdW-DF2 (3%). In the 38 quickest of 64 cases that were repeated whole, r²SCAN+rVV10's values differed by a median 0.013 eV (1%). But three of those searches ended with another path or site, and had values up to fourfold, or 1.5 eV, apart. RPBE has no dispersion term, so can put a state that dispersion binds, as it does a large adsorbed molecule, far too high. The methods' agreement is therefore also counted without it. A value “on a cluster” is a hybrid's on the slab, corrected to the named method on a cluster that is cut from it, and so isn't independent of that hybrid's."}], "members": [{"member": "Si(100)-(2×1), with one H on each dimer atom", "note": "Its own record lists a doubt.", "r²SCAN+rVV10": -0.75, "HSE06-D3(BJ)": -0.94, "rev-vdW-DF2": -0.75, "RPBE": 0.56}, {"member": "hydroxylated α-Al₂O₃(0001), with 15.3 bridging OH per nm²", "note": "Its own record lists a doubt.", "r²SCAN+rVV10": -1.12, "HSE06-D3(BJ)": -1.23, "rev-vdW-DF2": -0.93, "RPBE": 1.2}, {"member": "α-cristobalite SiO₂(101) with 4.9 single silanols per nm²", "note": "Its own record lists a doubt.", "r²SCAN+rVV10": -1.19, "HSE06-D3(BJ)": -1.23, "rev-vdW-DF2": -1.08, "RPBE": 0.23, "ωB97M-V on a cluster": -1.18}, {"member": "β-Si₃N₄(0001) with 6.0 NH₂ and 6.0 NH per nm²", "r²SCAN+rVV10": -0.92, "HSE06-D3(BJ)": -0.98, "rev-vdW-DF2": -0.78, "RPBE": 0.54, "ωB97M-V on a cluster": -0.96}], "agreement": {"margin": 0.03, "all methods but RPBE and ωB97M-V on a cluster": {"on_each_member's_sign": {"agree": 4, "disagree": 0}, "on_each_pair's_order": {"agree": 4, "disagree": 0, "too_close_to_tell": 2}}, "all methods": {"on_each_member's_sign": {"agree": 0, "disagree": 4}, "on_each_pair's_order": {"agree": 2, "disagree": 2, "too_close_to_tell": 2}}, "HSE06-D3(BJ) against r²SCAN+rVV10": {"on_each_member's_sign": {"agree": 4, "disagree": 0}, "on_each_pair's_order": {"agree": 5, "disagree": 0, "too_close_to_tell": 1}, "mean_difference": -0.1, "mean_absolute_difference_as_percent_of_the_mean_size": 10.1, "mean_absolute_difference_in_changes_between_members_as_percent_of_their_mean_size": 32.9}, "rev-vdW-DF2 against r²SCAN+rVV10": {"on_each_member's_sign": {"agree": 4, "disagree": 0}, "on_each_pair's_order": {"agree": 5, "disagree": 0, "too_close_to_tell": 1}, "mean_difference": 0.11, "mean_absolute_difference_as_percent_of_the_mean_size": 11.1, "mean_absolute_difference_in_changes_between_members_as_percent_of_their_mean_size": 39.5}, "RPBE against r²SCAN+rVV10": {"on_each_member's_sign": {"agree": 0, "disagree": 4}, "on_each_pair's_order": {"agree": 3, "disagree": 2, "too_close_to_tell": 1}, "mean_difference": 1.63, "mean_absolute_difference_as_percent_of_the_mean_size": 163.6, "mean_absolute_difference_in_changes_between_members_as_percent_of_their_mean_size": 202.0}, "ωB97M-V on a cluster against r²SCAN+rVV10": {"on_each_member's_sign": {"agree": 2, "disagree": 0}, "on_each_pair's_order": {"agree": 1, "disagree": 0}, "mean_difference": -0.015, "mean_absolute_difference_as_percent_of_the_mean_size": 2.4, "mean_absolute_difference_in_changes_between_members_as_percent_of_their_mean_size": 18.5}}}, {"quantity": "the reaction energy, in eV", "methods_and_checks": [{"for": ["Si(100)-(2×1), with one H on each dimer atom"], "about": "Plane-wave PAW DFT on slabs in VASP 6.6.1, with no zero-point terms. A learned potential proposed the structures, r²SCAN+rVV10 converged them, and any other method is a single point on those. This sort of step hasn't been checked against measurements. Where 17 of our saddles' energies from the gas were set against experiments, mostly for small molecules on silicon and metals, r²SCAN+rVV10 was off by 0.38 eV on average (70% of their mean size), and too low in 16. On the same structures the error was 0.30 eV (55%) in rev-vdW-DF2, 0.28 eV (51%) in RPBE. These checks, and any counts of repeated searches, are from calculations in our DFT code, another code. On our DFT code's structures for 81 cases, VASP's barriers and energies differed from that code's by a mean 0.016 eV in r²SCAN+rVV10 (1.4% of their mean size), by 0.009 eV or less in HSE06-D3(BJ) and RPBE (under 1%), and by 0.031 eV in rev-vdW-DF2 (3%). In the 38 quickest of 64 cases that were repeated whole, r²SCAN+rVV10's values differed by a median 0.013 eV (1%). But three of those searches ended with another path or site, and had values up to fourfold, or 1.5 eV, apart. RPBE has no dispersion term, so can put a state that dispersion binds, as it does a large adsorbed molecule, far too high. The methods' agreement is therefore also counted without it."}, {"for": ["hydroxylated α-Al₂O₃(0001), with 15.3 bridging OH per nm²"], "about": "Plane-wave PAW DFT on slabs in VASP 6.6.1, with no zero-point terms. A learned potential proposed the structures, r²SCAN+rVV10 converged them, and any other method is a single point on those. This sort of step missed our check against measurements. Against 4 measured apparent activation energies, of silanes with silica's OH and of water with Al–CH₃, with zero-point terms added, r²SCAN+rVV10 was off by 0.27 eV on average (31% of their mean size), and too low in 2. On the same structures the error was 0.26 eV (30%) in HSE06-D3(BJ), 0.28 eV (33%) in rev-vdW-DF2, 0.48 eV (56%) in RPBE. Of 5 differences over 0.3 eV between those cases, r²SCAN+rVV10 had the right sign in 3, and was off by 0.45 eV (55%) on average. One reference was measured in supercritical CO₂, and one is our slope through two measured rates. No barrier of a metal precursor, or on a nitride, was checked. As a rough test of energies, one molecule's ligand exchanges in r²SCAN+rVV10 released this share of a whole cycle's measured heat, which includes the film's condensation: 72% for Al₂O₃. These checks, and any counts of repeated searches, are from calculations in our DFT code, another code. On our DFT code's structures for 81 cases, VASP's barriers and energies differed from that code's by a mean 0.016 eV in r²SCAN+rVV10 (1.4% of their mean size), by 0.009 eV or less in HSE06-D3(BJ) and RPBE (under 1%), and by 0.031 eV in rev-vdW-DF2 (3%). In the 38 quickest of 64 cases that were repeated whole, r²SCAN+rVV10's values differed by a median 0.013 eV (1%). But three of those searches ended with another path or site, and had values up to fourfold, or 1.5 eV, apart. RPBE has no dispersion term, so can put a state that dispersion binds, as it does a large adsorbed molecule, far too high. The methods' agreement is therefore also counted without it."}, {"for": ["α-cristobalite SiO₂(101) with 4.9 single silanols per nm²", "β-Si₃N₄(0001) with 6.0 NH₂ and 6.0 NH per nm²"], "about": "Plane-wave PAW DFT on slabs in VASP 6.6.1, with no zero-point terms. A learned potential proposed the structures, r²SCAN+rVV10 converged them, and any other method is a single point on those. This sort of step missed our check against measurements. Against 4 measured apparent activation energies, of silanes with silica's OH and of water with Al–CH₃, with zero-point terms added, r²SCAN+rVV10 was off by 0.27 eV on average (31% of their mean size), and too low in 2. On the same structures the error was 0.26 eV (30%) in HSE06-D3(BJ), 0.28 eV (33%) in rev-vdW-DF2, 0.48 eV (56%) in RPBE. Of 5 differences over 0.3 eV between those cases, r²SCAN+rVV10 had the right sign in 3, and was off by 0.45 eV (55%) on average. One reference was measured in supercritical CO₂, and one is our slope through two measured rates. No barrier of a metal precursor, or on a nitride, was checked. As a rough test of energies, one molecule's ligand exchanges in r²SCAN+rVV10 released this share of a whole cycle's measured heat, which includes the film's condensation: 72% for Al₂O₃. These checks, and any counts of repeated searches, are from calculations in our DFT code, another code. On our DFT code's structures for 81 cases, VASP's barriers and energies differed from that code's by a mean 0.016 eV in r²SCAN+rVV10 (1.4% of their mean size), by 0.009 eV or less in HSE06-D3(BJ) and RPBE (under 1%), and by 0.031 eV in rev-vdW-DF2 (3%). In the 38 quickest of 64 cases that were repeated whole, r²SCAN+rVV10's values differed by a median 0.013 eV (1%). But three of those searches ended with another path or site, and had values up to fourfold, or 1.5 eV, apart. RPBE has no dispersion term, so can put a state that dispersion binds, as it does a large adsorbed molecule, far too high. The methods' agreement is therefore also counted without it. A value “on a cluster” is a hybrid's on the slab, corrected to the named method on a cluster that is cut from it, and so isn't independent of that hybrid's."}], "members": [{"member": "Si(100)-(2×1), with one H on each dimer atom", "note": "Its own record lists a doubt.", "r²SCAN+rVV10": -0.18, "HSE06-D3(BJ)": -0.53, "rev-vdW-DF2": -0.22, "RPBE": 0.61}, {"member": "hydroxylated α-Al₂O₃(0001), with 15.3 bridging OH per nm²", "note": "Its own record lists a doubt.", "r²SCAN+rVV10": -1.93, "HSE06-D3(BJ)": -2.12, "rev-vdW-DF2": -1.73, "RPBE": 0.12}, {"member": "α-cristobalite SiO₂(101) with 4.9 single silanols per nm²", "note": "Its own record lists a doubt. In RPBE another of its products lies lower.", "r²SCAN+rVV10": -1.67, "HSE06-D3(BJ)": -1.8, "rev-vdW-DF2": -1.49, "RPBE": -0.57}, {"member": "β-Si₃N₄(0001) with 6.0 NH₂ and 6.0 NH per nm²", "r²SCAN+rVV10": -0.67, "HSE06-D3(BJ)": -0.85, "rev-vdW-DF2": -0.53, "RPBE": 0.49, "ωB97M-V on a cluster": -0.85}], "agreement": {"margin": 0.03, "all methods but RPBE and ωB97M-V on a cluster": {"on_each_member's_sign": {"agree": 4, "disagree": 0}, "on_each_pair's_order": {"agree": 6, "disagree": 0}}, "all methods": {"on_each_member's_sign": {"agree": 1, "disagree": 3}, "on_each_pair's_order": {"agree": 5, "disagree": 1}}, "HSE06-D3(BJ) against r²SCAN+rVV10": {"on_each_member's_sign": {"agree": 4, "disagree": 0}, "on_each_pair's_order": {"agree": 6, "disagree": 0}, "mean_difference": -0.213, "mean_absolute_difference_as_percent_of_the_mean_size": 19.1, "mean_absolute_difference_in_changes_between_members_as_percent_of_their_mean_size": 10.7}, "rev-vdW-DF2 against r²SCAN+rVV10": {"on_each_member's_sign": {"agree": 4, "disagree": 0}, "on_each_pair's_order": {"agree": 6, "disagree": 0}, "mean_difference": 0.12, "mean_absolute_difference_as_percent_of_the_mean_size": 12.6, "mean_absolute_difference_in_changes_between_members_as_percent_of_their_mean_size": 12.2}, "RPBE against r²SCAN+rVV10": {"on_each_member's_sign": {"agree": 1, "disagree": 3}, "on_each_pair's_order": {"agree": 5, "disagree": 1}, "mean_difference": 1.27, "mean_absolute_difference_as_percent_of_the_mean_size": 114.6, "mean_absolute_difference_in_changes_between_members_as_percent_of_their_mean_size": 61.4}}}]}